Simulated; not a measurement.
{"material": "amorphous Ge₄₈Te₃₄Se₁₈", "family": "selector and phase-change alloys", "design": {"base": "Ge", "second": "Te", "second_percent": 34, "third": "Se", "third_percent": 18, "fourth": null, "fourth_percent": 0}, "nominal_atomic_percent": {"Ge": 48.0, "Se": 18.0, "Te": 34.0}, "method": "One cell of this glass, which learned potentials quenched from the melt and DFT then relaxed. One cell's values scatter about the glass's. The melts were cooled under a load, which was chosen to bring six trial glasses near their measured densities. So fast a quench leaves more disorder than a real glass has, and the composition may really crystallise or unmix. VASP then calculated the cells in r²SCAN+rVV10 at one k-point, without spin. A cell counts as relaxed if no force is over 0.15 eV/Å. A learned potential proposes how the ions follow a strain or a field, and directions in which it slides are pinned. That can leave one cell's modulus a fifth too high. The moduli are Voigt's averages, an upper bound. Neighbours are counted within 0.4 Å of the sum of their covalent radii but not across four-membered rings, and their means are over the atoms. The mean bond length averages each kind of bond's median. The formation energy is from the elements' crystals and molecules, whose runs had their own cutoff and k-meshes, with no correction. The electrons' responses are plain r²SCAN's. The spectrum is of independent electrons on a finer mesh, with the empty bands raised by HSE06's shift. Tauc's line is fitted where α is 100,000 to 400,000 per cm. The index is at 1550 nm, from that spectrum alone. The index leaves out the defects' absorption, below the Tauc gap or under 0.25 eV in r²SCAN. A nearly gapless cell's index can be a fifth from the others'.", "check_against_measurements": {"summary": "Against measurements on chalcogenide films and glasses, this method's mean error, and its root-mean-square error in a change, were: density 3% low and 4% (32 cases, and 1 with no value); Young's modulus 14% low and 20% (32 cases); index 7% high and 11% (18 cases); dielectric constant κ 4% high and 24% (8 cases, and 2 with no value); Tauc gap 22% low and 29% (27 cases). Over amorphous materials of all sorts, they were 1% high and 2% for 50 bond lengths, and 1% high and 13% for 53 coordination numbers. Between like materials the Tauc gap did no better than predicting no change. There were too few cases to judge dielectric constant κ. No formation energy or thermal conductivity was compared.", "properties": {"density": {"bar": "met", "least_change_taken_as_resolved": "10%"}, "Young's modulus": {"bar": "missed, with an error in a change of 20%, against a bar of 13% and 44% for predicting no change", "least_change_taken_as_resolved": "22%"}, "refractive index": {"bar": "missed, with an error in a change of 11%, against a bar of 3.5% and 22% for predicting no change", "least_change_taken_as_resolved": "13%"}, "mean bond length": {"bar": "missed, with an error in a change of 2.7% among films, against a bar of 2% and 22% for predicting no change", "least_change_taken_as_resolved": "4%"}, "mean coordination number": {"bar": "missed, with an error in a change of 13% (15% among films), against a bar of 10% and 69% for predicting no change", "least_change_taken_as_resolved": "17%"}}, "failed": {"Tauc gap, between like materials": "an error in a change of 29%, against a bar of 9% and 24% for predicting no change"}}, "atoms_in_the_cell": {"Ge": 48, "Se": 18, "Te": 34}, "density_g_per_cm3": 5.201, "youngs_modulus_gpa": 29.056, "mean_coordination": 2.94, "mean_bond_length_angstrom": 2.628, "formation_energy_ev_per_atom": -0.004, "refractive_index": 4.499, "tauc_gap_ev": 0.391, "bulk_modulus_gpa": 21.206, "shear_modulus_gpa": 11.425, "hse06_gap_between_levels_at_gamma_ev": 0.835, "failures": ["It gave no response to a field. The electrons didn't reach self-consistency."], "structure_from_the_learned_potential": {"cubic_cell_side_angstrom": 14.319, "positions_angstrom": {"Ge": [[5.931, 8.625, 2.031], [3.927, 1.606, 12.631], [8.866, 13.316, 11.287], [0.412, 4.398, 2.077], [14.26, 10.444, 9.084], [11.864, 10.137, 8.364], [0.78, 7.402, 6.968], [9.357, 8.468, 3.392], [5.781, 6.784, 4.765], [0.443, 4.197, 11.869], [8.832, 9.954, 14.001], [11.902, 10.334, 12.212], [1.763, 12.792, 13.843], [4.661, 6.236, 11.306], [12.199, 1.687, 2.518], [10.901, 2.631, 9.52], [2.327, 10.229, 2.631], [5.995, 5.813, 7.085], [8.36, 3.316, 9.964], [3.574, 8.968, 9.091], [2.646, 12.908, 9.727], [5.248, 3.423, 7.094], [8.852, 3.178, 1.827], [2.943, 6.993, 1.347], [12.317, 13.99, 8.201], [8.998, 7.924, 7.807], [0.606, 13.367, 2.98], [10.678, 4.777, 1.096], [7.933, 13.807, 3.267], [6.394, 10.699, 10.816], [13.454, 7.556, 0.151], [14.268, 3.753, 7.91], [1.752, 5.147, 4.628], [5.31, 7.189, 9.102], [4.945, 13.16, 1.745], [0.353, 1.4, 1.871], [1.308, 11.548, 7.212], [7.061, 4.924, 13.282], [4.416, 13.92, 4.046], [2.361, 5.784, 12.279], [4.441, 2.476, 4.811], [2.469, 1.444, 7.943], [11.138, 0.39, 4.452], [11.848, 10.768, 4.171], [9.795, 7.512, 13.176], [10.648, 11.062, 6.368], [1.377, 1.852, 12.119], [5.781, 0.551, 9.798]], "Se": [[0.407, 11.557, 1.368], [10.534, 7.31, 1.244], [2.869, 6.516, 6.386], [4.074, 10.077, 11.173], [7.691, 6.567, 3.318], [13.638, 5.617, 6.342], [0.841, 6.86, 2.711], [7.102, 13.817, 1.033], [4.129, 13.66, 11.584], [4.993, 8.972, 4.31], [12.188, 7.93, 12.228], [7.142, 11.548, 12.919], [2.526, 12.303, 4.193], [10.945, 11.312, 14.136], [3.51, 10.388, 7.264], [3.933, 13.915, 7.768], [7.987, 10.183, 2.091], [5.853, 4.162, 11.335]], "Te": [[7.651, 1.37, 11.834], [1.657, 8.091, 13.324], [2.998, 4.489, 0.127], [1.804, 2.217, 5.528], [12.744, 4.588, 10.145], [8.548, 5.445, 7.284], [9.582, 4.748, 12.678], [0.066, 9.57, 5.701], [1.022, 7.955, 9.584], [12.265, 4.155, 3.434], [3.644, 3.365, 9.192], [4.313, 4.964, 3.482], [11.409, 0.35, 10.691], [13.314, 4.82, 14.022], [7.384, 2.007, 7.731], [14.019, 0.434, 13.71], [7.208, 12.526, 9.081], [5.96, 7.32, 13.354], [3.209, 0.553, 0.744], [10.285, 12.724, 2.861], [8.375, 1.942, 4.126], [13.29, 12.993, 5.026], [4.269, 10.789, 0.79], [10.491, 1.549, 0.51], [0.685, 0.69, 9.751], [12.079, 2.245, 7.077], [8.324, 9.781, 6.135], [6.489, 12.617, 5.048], [7.557, 8.289, 10.085], [14.136, 11.466, 11.505], [9.897, 13.491, 6.965], [10.215, 10.732, 10.306], [11.494, 7.6, 8.156], [6.456, 3.273, 0.825]]}}, "structure_relaxed_by_dft": {"cubic_cell_side_angstrom": 14.345, "positions_angstrom": {"Ge": [[5.96, 8.695, 2.096], [4.186, 1.217, 12.118], [9.127, 13.374, 11.493], [0.436, 4.31, 2.023], [14.208, 10.451, 9.176], [11.782, 10.278, 8.482], [0.709, 7.367, 6.943], [9.277, 8.566, 3.559], [5.711, 6.841, 4.781], [0.501, 4.193, 11.887], [8.468, 9.912, 14.049], [11.86, 10.236, 12.328], [2.093, 12.759, 13.71], [4.653, 6.189, 11.308], [12.431, 1.566, 2.499], [10.931, 2.852, 9.553], [2.293, 10.009, 2.388], [5.993, 5.898, 7.078], [8.446, 3.734, 10.05], [3.427, 8.881, 9.265], [2.471, 12.841, 9.422], [5.14, 3.592, 7.134], [9.029, 3.139, 1.8], [2.926, 6.919, 1.33], [12.346, 14.178, 8.15], [8.88, 7.995, 7.85], [0.627, 13.038, 2.789], [10.804, 4.835, 1.244], [7.969, 13.911, 3.339], [6.048, 10.861, 10.538], [13.46, 7.429, 0.21], [14.275, 3.768, 7.885], [1.732, 5.087, 4.618], [5.243, 7.181, 9.094], [5.035, 13.142, 1.662], [0.617, 1.145, 1.804], [1.239, 11.474, 7.263], [7.058, 4.979, 13.348], [4.219, 13.899, 3.909], [2.368, 5.808, 12.264], [4.375, 2.448, 4.94], [2.535, 1.481, 8.012], [11.315, 0.318, 4.441], [11.876, 10.841, 4.269], [9.863, 7.605, 13.357], [10.614, 11.199, 6.437], [1.62, 1.899, 12.013], [6.2, 0.781, 10.014]], "Se": [[0.188, 11.123, 1.43], [10.49, 7.341, 1.427], [2.802, 6.509, 6.345], [3.867, 9.72, 11.413], [7.656, 6.618, 3.386], [13.593, 5.618, 6.303], [0.801, 6.752, 2.673], [7.226, 13.857, 1.088], [3.672, 13.176, 11.618], [4.958, 9.041, 4.372], [12.233, 7.843, 12.261], [7.142, 11.616, 12.609], [2.558, 12.02, 4.028], [10.812, 10.987, 14.286], [3.499, 10.447, 7.522], [4.06, 14.036, 7.875], [7.929, 10.278, 2.296], [5.804, 4.086, 11.482]], "Te": [[8.03, 1.672, 11.872], [1.559, 8.042, 13.39], [3.035, 4.443, 0.032], [1.67, 2.142, 5.628], [12.816, 4.744, 10.193], [8.574, 5.536, 7.083], [9.615, 4.924, 12.759], [0.108, 9.524, 5.65], [0.895, 7.885, 9.559], [12.377, 4.047, 3.475], [3.413, 3.651, 9.098], [4.327, 4.846, 3.544], [11.512, 0.546, 10.673], [13.312, 4.693, 14.008], [7.258, 2.213, 7.933], [14.315, 0.4, 13.582], [7.755, 13.073, 9.133], [5.909, 7.362, 13.323], [3.53, 0.612, 0.438], [10.298, 12.762, 2.877], [8.54, 2.02, 4.139], [13.447, 13.0, 5.007], [4.315, 10.788, 0.674], [10.699, 1.532, 0.482], [0.662, 0.747, 9.707], [11.997, 2.364, 7.069], [8.24, 9.995, 6.287], [6.404, 12.92, 5.139], [7.439, 8.25, 10.085], [14.064, 11.465, 11.577], [9.88, 13.733, 6.885], [10.14, 10.734, 10.463], [11.39, 7.733, 8.271], [6.606, 3.328, 0.935]]}}, "run_times": ["melt and quench on a learned NEP in LAMMPS, and an anneal on PET-MAD-S 1.6, 6 runs (100 atoms): 1,032 to 2,513 s each on 4 vCPUs (AMD EPYC).", "r²SCAN+rVV10 relaxation in VASP, 6 runs (100 atoms): 555 to 2,104 s each on 16 vCPUs (AMD EPYC).", "r²SCAN response to a field in VASP, with no result, 3 runs: 107 to 9,980 s each on 16 vCPUs (AMD EPYC).", "r²SCAN+rVV10 elastic constants in VASP, 6 runs (100 atoms): 645 to 2,272 s each on 16 vCPUs (AMD EPYC, Intel Xeon).", "HSE06 levels in VASP, 4 runs (100 atoms): 158 to 248 s each on 16 vCPUs (AMD EPYC, Intel Xeon).", "r²SCAN optical spectrum in VASP, 4 runs (100 atoms): 330 to 909 s each on 16 vCPUs (AMD EPYC, Intel Xeon).", "r²SCAN response to a field in VASP (100 atoms): 6,981 s on 16 vCPUs (AMD EPYC)."]}